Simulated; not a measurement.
{"formula": "BaAg2S2", "space_group": "I4/mmm", "property": "phonon spectrum", "method": {"name": "harmonic phonons by finite displacements in r²SCAN", "program": "The DFT code for the forces and phonopy 4.13 for the interpolation, with our own scripts for the force constants and sums", "known_error": "In our tests of r²SCAN on insulators without moments, the highest optical frequency at Γ, without any longitudinal shift, was typically 1.3% from the measured one (91 crystals) and the entropy at 298 K 1.2% (62), with nine in ten within about 6 and 4%, but one soft polar mode was 30% too low."}, "notes": ["The force constants are from frozen waves at 10 distinct wavevectors, on a superlattice that is at least 11 Å across.", "The LO–TO splitting is from Born charges and ε∞ found by perturbation theory with r²SCAN.", "The sums over the modes are given whether or not the crystal survives to each temperature, and leave out anharmonicity and thermal expansion.", "An instability between the calculated wavevectors could be missed, as could a weak one to a uniform strain.", "The Debye temperature is that of a Debye spectrum with the same mean frequency, and can lie far from the usual one, which rests on the sound waves.", "The dispersion's lines are in the reciprocal axes of the conventional cell, and run from Γ up to the wave that doubles the primitive cell. A point with * is interpolated, which is least sure for the lowest branches, and can make a real mode imaginary. At ζ = 0 the longitudinal modes have their shift for that direction.", "Wavevectors q are in the reciprocal axes of the conventional cell.", "The remaining notes are on the crystal's structure and ground state.", "r²SCAN puts Cu's and Ag's filled d levels too high, so such a compound's gap is typically 0.6 to 1.1 eV too narrow, and can close."], "caution": "Some of these results are doubtful; see the notes after them.", "values": {"has_imaginary_modes": null, "highest_frequency_cm-1": 266, "optical_frequencies_at_gamma_cm-1": [41, 41, 55, 89, 94, 94, 106, 106, 162, 170, 170, 266], "frequencies_at_zone_boundary_cm-1": {"q = (1/2, 1/2, 0)": [8, 9, 46, 51, 51, 90, 91, 103, 113, 192, 194, 198, 221, 221, 238], "q = (0, 0, 1)": [26, 26, 44, 44, 55, 74, 76, 76, 88, 106, 106, 170, 170, 246, 252], "q = (1/2, 0, 1/2)": [45, 49, 57, 57, 76, 79, 82, 84, 113, 121, 142, 185, 199, 238, 241]}, "dispersion_cm-1": {"(ζ, 0, 0)": {"ζ = 0": [0, 0, 0, 41, 43, 55, 89, 94, 106, 106, 162, 170, 170, 210, 266], "ζ = 1/4*": [31, 35, 54, 55, 57, 77, 82, 99, 100, 112, 158, 166, 199, 219, 256], "ζ = 1/2": [45, 50, 55, 57, 76, 79, 82, 84, 114, 120, 142, 174, 218, 224, 246], "ζ = 3/4*": [43, 43, 48, 52, 57, 79, 93, 95, 100, 105, 144, 166, 201, 234, 244], "ζ = 1": [26, 26, 44, 44, 55, 74, 76, 76, 88, 106, 106, 170, 170, 246, 252]}, "(ζ, ζ, 0)": {"ζ = 0": [0, 0, 0, 41, 43, 55, 89, 94, 106, 106, 162, 170, 170, 210, 266], "ζ = 1/8*": [22, 22, 48, 52, 57, 57, 82, 101, 105, 119, 160, 179, 180, 210, 261], "ζ = 1/4": [20, 38, 50, 68, 73, 77, 80, 90, 104, 161, 167, 192, 199, 211, 250], "ζ = 3/8*": [14, 45, 45, 51, 55, 86, 87, 103, 109, 180, 189, 198, 215, 217, 242], "ζ = 1/2": [8, 9, 46, 51, 51, 90, 91, 103, 113, 192, 194, 198, 221, 221, 238]}, "(0, 0, ζ)": {"ζ = 0": [0, 0, 0, 41, 41, 55, 94, 94, 106, 106, 106, 170, 170, 231, 266], "ζ = 1/4*": [10, 10, 24, 41, 41, 55, 92, 92, 105, 106, 106, 170, 170, 232, 265], "ζ = 1/2": [19, 19, 41, 41, 46, 55, 86, 86, 101, 106, 106, 170, 170, 236, 261], "ζ = 3/4*": [25, 25, 43, 43, 55, 64, 80, 80, 94, 106, 106, 170, 170, 242, 256], "ζ = 1": [26, 26, 44, 44, 55, 74, 76, 76, 88, 106, 106, 170, 170, 246, 252]}}, "density_of_states": {"bin_width_cm-1": 20, "percent_of_modes": [1, 5, 23, 9, 14, 10, 2, 3, 8, 7, 5, 7, 5, 0]}, "mean_frequency_cm-1": 118, "mean_frequency_by_element_cm-1": {"Ag": 75, "Ba": 70, "S": 185}, "debye_temperature_of_the_mean_frequency_K": 226, "widest_gap_cm-1": 0, "zero_point_energy_meV_per_atom": 21.9, "vibrational_free_energy_meV_per_atom": {"50 K": 20, "100 K": 13, "200 K": -17, "298 K": -57, "600 K": -226, "1000 K": -509}, "vibrational_entropy_J_per_K_mol_atoms": {"50 K": 9.0, "100 K": 20.0, "200 K": 34.9, "298 K": 44.4, "600 K": 61.5, "1000 K": 74.1}, "isochoric_heat_capacity_J_per_K_mol_atoms": {"50 K": 12.4, "100 K": 19.2, "200 K": 23.1, "298 K": 24.1, "600 K": 24.7, "1000 K": 24.9}, "isochoric_specific_heat_at_298_K_J_per_g_K": 0.289, "mean_on_site_force_constant_N_per_m": {"Ag": 46, "Ba": 45, "S": 69}, "rms_displacement_along_one_axis_at_298_K_Å": null, "rms_displacement_along_one_axis_at_0_K_Å": null, "rms_displacement_by_axis_at_298_K_Å": null}, "structure": {"cell": {"a": 4.075, "c": 13.706}, "sites": [["Ag", "4d", 0, 0.5, 0.25], ["Ba", "2a", 0, 0, 0], ["S", "4e", 0, 0, 0.3774]], "relaxed_in": "r²SCAN", "starting_structure": "a calculated one from the Open Quantum Materials Database"}, "ground_state": {"method": "r²SCAN", "program": "dft", "energy_above_hull_meV_per_atom": 44, "magnetic_order": "none"}, "notes_on_the_results": {"notes": ["The optical frequencies at Γ are without the shift of the longitudinal modes, which takes none above the highest.", "The zone's boundary is listed only where a wave doubles the cell. The softest mode there has 100% of its kinetic energy on Ag, and moves the atoms mostly perpendicular to c. Ag moves furthest.", "The spectrum has no gap wider than 6 cm⁻¹.", "A mode at Γ or on the zone's boundary is too soft, beside the calculation's noise, to be sure of its frequency or that it's real, so the displacements are unsettled and may be far off, and the sums at 50 to 200 K are less sure than the rest.", "The remaining notes are on the crystal's structure and ground state.", "The crystal lies 44 meV per atom above another structure of this formula, one from our own calculations in space group R-3.", "Another structure of this formula, a measured one (COD 1509711) in space group P-3m1, lies 18 meV per atom below the crystal."]}, "run_times": {"this_property": ["r²SCAN single point, 18 runs: from 9 s (5 atoms, 256 k-points) to 61 s (10 atoms, 128 k-points) on 4 vCPUs (Intel Xeon), summing to 12 min.", "r²SCAN single point, 18 runs (20 atoms, 64 k-points): 16 to 48 s each on 16 vCPUs, summing to 9.4 min.", "r²SCAN DFPT permittivity and Born charges with their ground state (5 atoms, 243 k-points, further k-points of its own for the field's response): 38 s on 4 vCPUs (Intel Xeon).", "phonopy, phonon spectrum and thermal properties from given force constants (5 atoms): 2 s on 4 vCPUs (AMD EPYC).", "phonopy, phonon density of states from given force constants (5 atoms): 2 s on 4 vCPUs (AMD EPYC).", "phonopy, phonon dispersion from given force constants (5 atoms): 1 s on 4 vCPUs (AMD EPYC).", "Together these used 3.4 vCPU-hours."]}}